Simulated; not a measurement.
{"formula": "K3La2NpS6", "space_group": "C2/m", "property": "altermagnetism and spin splitting", "method": {"name": "r²SCAN+rVV10", "program": "dft", "known_error": "Its classing of a given order agreed with a second analysis for all 137 antiferromagnets in our tests, so it is as sure as the calculated order and structure."}, "notes": ["The values leave out spin–orbit coupling.", "These values belong to the calculated collinear order, which may well not be the real one, and another order would have others.", "The remaining notes are on the crystal's structure and ground state.", "A partly filled 5f shell has several states in r²SCAN, and a calculation can end in one that is up to 0.1 eV per atom above the lowest, with another gap and another ranking of the magnetic orders.", "The moments on neptunium are the spins alone, without the orbital moment, which opposes the spin and is usually as large or larger. The real moments on neptunium, and their order, may be quite different, or they may vanish.", "r²SCAN puts the filled 5f levels of neptunium too high and the empty ones too low, so the real gap may be much wider than r²SCAN's.", "r²SCAN+rVV10 can choose the wrong magnetic order, or give one to a crystal that really has none."], "structure": {"cell": {"a": 7.33, "b": 12.698, "c": 7.653, "beta": 108.62}, "sites": [["K", "2a", 0, 0, 0], ["K", "4g", 0, 0.3325, 0], ["La", "4h", 0, 0.1665, 0.5], ["Np", "2d", 0, 0.5, 0.5], ["S", "4i", 0.243, 0, 0.7104], ["S", "8j", 0.2338, 0.3364, 0.7105]], "relaxed_in": "r²SCAN+rVV10", "starting_structure": "a calculated one from the Alexandria database"}, "values": {"is_altermagnet": false, "largest_spin_moment_within_a_sphere_μB": 3.64}, "ground_state": {"method": "r²SCAN+rVV10", "program": "dft", "energy_above_hull_meV_per_atom": null, "magnetic_order": "antiferromagnetic"}, "notes_on_the_results": {"notes": ["In the calculated order, spins are opposed in 2/3 of the Np–Np pairs at 7.33 Å and in none at 7.65 Å. The real crystal's pattern can be another.", "It isn't an altermagnet, since a translation takes one spin's atoms to the other's, which makes the two spins' bands the same at every k-point. None of the orders that were searched is one.", "The remaining notes are on the crystal's structure and ground state.", "The spins lie 7.3 Å or more apart and hardly couple, so they would be paramagnetic at all but the lowest temperatures.", "The gap can differ in other magnetic orders that lie close in energy.", "The f electrons can settle in several states here, and a plain start needn't reach the lowest. So after a first relaxation and search of the magnetic orders, the DFT code searched for it, on coarse settings and with no symmetry imposed. The r²SCAN+rVV10 structure and order were then found again, starting from that search's orbitals. A lower state may still exist, as in a larger cell. Each search of the orbitals was also tried with a negligible U, of 10⁻⁶ eV, which can change where it ends. The crystal isn't compared with competing phases, since their orbitals weren't searched in that way. The ground state wasn't run with spin–orbit coupling."]}}